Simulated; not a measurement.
{"formula": "Ca2N", "space_group": "R-3m", "property": "the elastic constants, and the bulk, shear and Young's moduli", "method": {"name": "small strains, starting from the crystal as relaxed in rev-vdW-DF2", "program": "VASP 6.6.1", "run_in": "rev-vdW-DF2", "as_run": ["VASP strained the relaxed crystal, in rev-vdW-DF2."], "by_quantity": ["bulk modulus: rev-vdW-DF2, Hill's mean"], "in_general": "The cell is strained slightly along each independent direction, its atoms are relaxed, and the elastic constants are read from the stresses, in the ground state's own method and magnetic order. The moduli are Hill's means for a dense polycrystal at 0 K. They say how a perfect crystal gives at first, and nothing of when it yields or breaks. Our DFT code, VASP or ABINIT gives the forces and stresses, and our own scripts fit the constants to them. Outside our DFT code they also relax the atoms, and they correct VASP's stress for its cutoff."}, "notes": ["VASP strained the relaxed crystal, in rev-vdW-DF2."], "caution": "Some of these results are doubtful; see the notes after them.", "structure": {"cell": {"a": 3.573, "c": 18.983}, "sites": [["Ca", "6c", 0, 0, 0.2675], ["N", "3a", 0, 0, 0]], "relaxed_in": "rev-vdW-DF2", "starting_structure": "a measured one from the Crystallography Open Database"}, "values": {"bulk_modulus_in_GPa": 37, "shear_modulus_in_GPa": 16, "Young's_modulus_in_GPa": 43}, "notes_on_the_results": {"notes": ["Elastic constants in GPa (atoms relaxed under strains of about 2%, x along a and y in the plane of a and b): C₁₁ = 105, C₁₂ = 28.8, C₁₃ = 6.6, C₃₃ = 57.9, C₄₄ = 4.0, C₁₄ = −1.4.", "A polycrystal, by Hill's mean: bulk modulus 36.7 GPa, shear modulus 16.4 GPa, Young's modulus 42.7 GPa, Poisson's ratio 0.31. The crystal is so anisotropic that the mean is only a rough guide, since Reuss's and Voigt's bounds put the shear modulus between 8.5 and 24.2 GPa."]}, "run_times": {"this_calculation": ["The learned potential PET-OMat, finite-difference Hessian to precondition DFT's relaxation, 4 runs (3 atoms): 10 to 11 s each on 4 vCPUs (AMD EPYC), summing to 41 s.", "VASP, rev-vdW-DF2 relaxation in a fixed cell for the elastic constants, 4 runs (3 atoms, 21×21×21 k-mesh, 3 steps): 27 to 43 min each on 16 vCPUs, summing to 2.2 h.", "Together these used 35 vCPU-hours."]}}